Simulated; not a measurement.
{"material": "amorphous SiO₂/largely crystalline HfO₂ with an oxide layer of 75% Lu and 25% Ba", "family": "dipole layers between amorphous silica and largely crystalline hafnia", "design": {"dopant": "Lu", "codopant": "Ba", "share": 25}, "added_cations_1e14_per_cm2": {"Ba": 1.81, "Lu": 5.44}, "method": "Learned potentials made this structure. NEP89 quenched the two films, and PET-MAD relaxed them, and then, with every mass set to 25 u, melted the middle of the stack at 5000 K, held it at 3200 K for 4.5 ps, cooled it to 1400 K in 9 ps and then to 100 K, and relaxed it. r²SCAN at 500 eV (PAW, Γ point, dipole correction) then relaxed it for up to 12 steps, towards 0.12 eV/Å. Atoms tagged 0 stayed where the potentials put them, and those tagged 2 moved as one body. The undoped stacks' and crystalline oxides' values were calculated beforehand in the DFT code, with the same PAW files. A threshold shift is the vacuum step of a blank, which is the same stack with a layer of HfO₂, less this stack's.", "check_against_measurements": "This method missed its check: for six elements, differences between mean shifts were 0.32 V off, where 0.25 was allowed and predicting no change gives 0.44. That supports a large change's direction, and not its size. The other quantities are unchecked. No measured shift was compared for Ba. No measured shift was compared for Lu.", "limits": "There is no silicon channel, gate metal or fixed charge, and the layer was put at the interface by hand. The potentials have no explicit long-range electrostatics. PET-MAD's energies favour large dipoles more than r²SCAN's do, so it probably exaggerates differences between layers. The slab's free faces can set its gap. The melt's height is fixed by an assumed volume for each oxide, which the added thickness mostly repeats.", "note": "This is one small glass. Its step scatters from glass to glass by 0.6 to 1.2 V, depending on the layer, so only the mean of many is a prediction. A state's shares are as the DFT code divides it among the atoms, and another division would give other shares.", "zero_of_the_shifts": "The blank only adds HfO₂ to HfO₂, which should shift nothing, yet its vacuum step lies 0.26 ± 0.05 V from that of the stack with no layer, for an unknown cause. So the zero of these shifts is unsure by about that much, and those from the blank were mostly more negative than the measured ones.", "threshold_shift_of_all_cells_V": {"mean": -0.548, "standard_error": 0.073, "cells": 128, "mean_from_the_stack_with_no_layer": -0.284}, "r2SCAN": {"vacuum_step_hafnia_less_silica_eV": -0.032, "slab_gap_eV": 3.781, "highest_filled_state_shares": {"Si": 0.0, "O": 0.86, "Hf": 0.01, "Ba": 0.0, "Lu": 0.13}, "lowest_empty_state_shares": {"Si": 0.13, "O": 0.65, "Hf": 0.02, "Ba": 0.03, "Lu": 0.16}, "threshold_shift_V": -1.496, "largest_force_left_eV_per_angstrom": 0.377, "dopants": {"Ba": {"effective_coordination_number": 6.47, "oxygen_bond_angstrom": 2.815, "share_of_its_oxygens_on_Si": 0.58, "share_of_its_oxygens_on_Hf": 0.42}, "Lu": {"effective_coordination_number": 4.85, "oxygen_bond_angstrom": 2.175, "share_of_its_oxygens_on_Si": 0.46, "share_of_its_oxygens_on_Hf": 0.54}}, "Si_O_Si_bridges": 43, "oxygens_on_one_Si": 10, "O_O_bonds": 0}, "structure_from_the_learned_potentials": {"cell_angstrom": [10.5, 10.5, 29.0], "elements": "Si O O O O O O O O O Si O Si O O Si Si Si O O O O Si O O O O O Si O O Si O O O Si Si O O O O O O O O Si O Si O O Si Si Si O Si Si Si Si O O Si O O Si O O O Si O O Si O O O Hf Hf Hf O O Hf Hf O O O O Hf O O O Hf O O Hf O O O Hf O O Hf Hf Hf O Hf O O O O Hf O Hf O O O Hf Hf O O O O Hf O Hf O Hf O O O O Hf O O O O O O O Hf O O O O Hf Hf Ba Lu Lu O O O O O Lu O O Lu O Lu O O Ba Lu O", "tags": "1011111110001011000010010010010011111100010010001011111110001100110001112112111111112222111212121212212112212222211121222121221212221121112112221111111111111111111", "positions_angstrom": [[6.659, 4.294, 11.495], [1.604, 3.578, 8.498], [9.076, 1.487, 9.59], [1.415, 3.716, 11.126], [7.609, 5.528, 11.923], [8.197, 9.634, 9.643], [6.976, 0.128, 11.92], [5.836, 4.669, 10.151], [5.761, 9.024, 10.262], [5.848, 6.997, 8.861], [1.526, 3.075, 6.965], [8.261, 9.441, 5.234], [9.048, 2.583, 10.769], [1.726, 1.472, 6.9], [9.924, 6.728, 11.702], [0.782, 6.979, 10.859], [8.939, 3.014, 5.88], [4.393, 4.19, 6.907], [9.164, 0.213, 7.357], [5.529, 4.785, 5.849], [4.233, 0.466, 10.663], [5.599, 0.946, 6.063], [9.341, 0.075, 5.74], [9.285, 10.271, 17.08], [7.541, 5.536, 7.419], [2.897, 3.779, 6.302], [2.628, 10.204, 12.789], [0.413, 10.182, 5.478], [8.28, 0.438, 8.678], [1.929, 6.919, 12.0], [4.138, 5.215, 8.14], [7.196, 8.347, 5.866], [0.958, 5.843, 9.708], [7.688, 8.124, 11.738], [1.694, 0.313, 10.22], [9.144, 10.021, 15.524], [1.677, 9.39, 9.358], [3.121, 2.114, 12.034], [1.435, 9.415, 7.718], [3.192, 10.084, 5.83], [8.231, 4.339, 5.177], [9.66, 2.185, 12.178], [5.116, 2.912, 7.603], [6.744, 0.899, 8.393], [8.36, 6.701, 9.621], [7.1, 5.345, 5.859], [7.702, 2.66, 6.904], [7.386, 6.855, 8.362], [3.156, 8.772, 9.694], [7.171, 6.848, 5.179], [0.781, 4.234, 9.754], [4.911, 5.79, 9.428], [2.746, 0.561, 11.485], [7.447, 2.936, 11.054], [4.478, 9.698, 9.614], [8.401, 6.753, 11.233], [7.199, 9.442, 10.893], [1.708, 10.411, 6.461], [7.702, 8.119, 7.396], [9.097, 1.572, 5.089], [2.202, 3.418, 12.476], [4.442, 6.751, 13.168], [4.488, 10.1, 8.059], [6.295, 1.896, 7.201], [0.639, 8.386, 10.067], [9.712, 3.865, 9.965], [5.653, 8.899, 5.884], [4.717, 10.113, 6.45], [10.487, 3.394, 6.391], [0.028, 10.423, 14.73], [3.384, 6.218, 12.105], [3.902, 6.259, 10.569], [4.702, 5.995, 23.911], [6.821, 4.846, 18.088], [5.141, 9.428, 18.366], [6.14, 9.498, 22.384], [0.186, 2.493, 18.261], [4.02, 7.712, 18.149], [1.2, 5.91, 20.242], [7.704, 0.622, 19.8], [2.586, 7.756, 19.764], [8.948, 6.07, 20.107], [0.188, 2.65, 16.202], [6.57, 7.715, 18.126], [2.26, 5.997, 23.86], [0.89, 2.498, 22.379], [9.952, 9.497, 23.911], [5.026, 0.748, 22.093], [3.72, 6.029, 20.047], [5.185, 6.056, 18.582], [8.872, 9.476, 20.008], [10.274, 7.748, 22.096], [5.16, 2.471, 18.48], [5.027, 7.746, 22.098], [5.248, 9.736, 16.283], [10.276, 4.248, 22.095], [6.289, 0.926, 15.909], [2.26, 2.498, 23.852], [4.213, 4.267, 18.332], [8.806, 4.246, 23.488], [6.143, 2.497, 22.389], [7.804, 4.417, 19.744], [9.952, 5.997, 23.911], [7.812, 7.763, 19.78], [3.702, 9.501, 19.871], [5.026, 4.246, 22.097], [2.302, 0.745, 21.897], [9.158, 7.603, 18.205], [0.891, 5.998, 22.385], [2.26, 9.501, 23.858], [3.554, 4.245, 23.485], [7.511, 2.5, 23.867], [7.554, 4.243, 21.904], [1.447, 4.31, 18.08], [2.651, 4.252, 19.783], [10.439, 5.99, 18.567], [7.554, 0.752, 21.904], [1.211, 2.558, 20.148], [7.553, 7.747, 21.903], [4.701, 9.496, 23.908], [3.554, 0.745, 23.483], [5.551, 2.626, 16.469], [6.14, 5.996, 22.387], [4.022, 0.794, 18.152], [3.555, 7.746, 23.486], [7.51, 9.5, 23.858], [6.331, 9.446, 20.158], [2.304, 4.249, 21.899], [1.247, 9.517, 20.305], [8.805, 7.746, 23.487], [9.954, 2.496, 23.908], [10.274, 0.746, 22.093], [5.789, 3.767, 12.751], [1.24, 7.67, 18.3], [4.701, 2.494, 23.911], [6.592, 2.563, 20.063], [9.44, 4.101, 18.661], [2.582, 0.733, 19.757], [7.511, 5.998, 23.86], [3.737, 2.47, 20.022], [6.375, 6.059, 20.27], [2.303, 7.747, 21.902], [0.891, 9.497, 22.383], [8.806, 0.747, 23.488], [2.697, 0.177, 15.368], [5.54, 1.612, 12.287], [8.109, 6.839, 16.434], [5.254, 0.938, 14.181], [10.098, 5.801, 16.485], [1.318, 0.718, 18.167], [6.406, 6.283, 15.325], [1.361, 3.163, 13.822], [10.453, 9.43, 18.573], [3.212, 4.672, 12.667], [8.139, 0.808, 15.003], [4.932, 5.052, 14.545], [9.24, 1.582, 19.222], [1.268, 4.534, 15.874], [3.216, 5.022, 15.585], [8.428, 8.595, 15.224], [6.066, 8.515, 13.974], [10.041, 1.903, 14.233], [6.585, 0.689, 18.088]]}, "structure_after_r2SCAN": {"cell_angstrom": [10.5, 10.5, 29.0], "elements": "Si O O O O O O O O O Si O Si O O Si Si Si O O O O Si O O O O O Si O O Si O O O Si Si O O O O O O O O Si O Si O O Si Si Si O Si Si Si Si O O Si O O Si O O O Si O O Si O O O Hf Hf Hf O O Hf Hf O O O O Hf O O O Hf O O Hf O O O Hf O O Hf Hf Hf O Hf O O O O Hf O Hf O O O Hf Hf O O O O Hf O Hf O Hf O O O O Hf O O O O O O O Hf O O O O Hf Hf Ba Lu Lu O O O O O Lu O O Lu O Lu O O Ba Lu O", "tags": "1011111110001011000010010010010011111100010010001011111110001100110001112112111111112222111212121212212112212222211121222121221212221121112112221111111111111111111", "positions_angstrom": [[6.67, 4.395, 11.483], [1.604, 3.578, 8.498], [9.075, 1.517, 9.549], [1.3, 3.679, 11.055], [7.7, 5.554, 11.902], [8.189, 9.642, 9.637], [6.895, 0.209, 11.822], [5.746, 4.78, 10.225], [5.749, 8.994, 10.267], [5.848, 6.997, 8.861], [1.526, 3.075, 6.965], [8.261, 9.441, 5.234], [8.961, 2.73, 10.596], [1.726, 1.472, 6.9], [9.946, 6.767, 11.721], [0.818, 6.986, 10.889], [8.939, 3.014, 5.88], [4.393, 4.19, 6.907], [9.164, 0.213, 7.357], [5.529, 4.785, 5.849], [4.237, 0.503, 10.538], [5.599, 0.946, 6.063], [9.341, 0.075, 5.74], [9.087, 10.581, 16.611], [7.541, 5.536, 7.419], [2.897, 3.779, 6.302], [2.814, 10.07, 12.663], [0.413, 10.182, 5.478], [8.28, 0.438, 8.678], [1.947, 6.876, 12.049], [4.138, 5.215, 8.14], [7.196, 8.347, 5.866], [0.969, 5.87, 9.713], [7.679, 8.168, 11.746], [1.676, 0.301, 10.186], [8.953, 10.281, 15.064], [1.673, 9.378, 9.352], [3.067, 2.068, 11.908], [1.435, 9.415, 7.718], [3.192, 10.084, 5.83], [8.231, 4.339, 5.177], [9.526, 2.518, 12.051], [5.116, 2.912, 7.603], [6.744, 0.899, 8.393], [8.371, 6.743, 9.615], [7.1, 5.345, 5.859], [7.702, 2.66, 6.904], [7.386, 6.855, 8.362], [3.154, 8.772, 9.674], [7.171, 6.848, 5.179], [0.745, 4.274, 9.694], [4.857, 5.848, 9.42], [2.773, 0.509, 11.409], [7.353, 3.052, 10.813], [4.484, 9.674, 9.597], [8.428, 6.829, 11.231], [7.182, 9.464, 10.89], [1.708, 10.411, 6.461], [7.702, 8.119, 7.396], [9.097, 1.572, 5.089], [2.205, 3.399, 12.323], [4.612, 6.629, 12.96], [4.488, 10.1, 8.059], [6.295, 1.896, 7.201], [0.655, 8.378, 10.079], [9.656, 3.959, 9.75], [5.653, 8.899, 5.884], [4.717, 10.113, 6.45], [10.487, 3.394, 6.391], [-0.135, 10.693, 14.328], [3.422, 6.166, 12.021], [3.758, 6.352, 10.439], [4.788, 6.6, 23.467], [7.116, 5.603, 17.612], [5.178, 9.995, 17.996], [6.227, 10.103, 21.94], [0.231, 3.041, 17.918], [4.029, 8.332, 17.67], [1.301, 6.494, 19.799], [7.744, 1.181, 19.374], [2.633, 8.326, 19.302], [9.042, 6.671, 19.744], [-0.025, 3.178, 15.904], [6.605, 8.391, 17.737], [2.347, 6.602, 23.416], [0.977, 3.102, 21.935], [10.039, 10.102, 23.467], [5.112, 1.353, 21.649], [3.799, 6.618, 19.474], [5.281, 6.682, 17.931], [8.906, 10.022, 19.607], [10.361, 8.352, 21.652], [5.207, 3.022, 18.059], [5.113, 8.351, 21.653], [5.24, 10.233, 15.957], [10.363, 4.853, 21.651], [6.232, 1.397, 15.533], [2.347, 3.103, 23.408], [4.368, 4.84, 17.821], [8.893, 4.851, 23.044], [6.23, 3.102, 21.945], [7.858, 5.054, 19.358], [10.039, 6.602, 23.466], [7.859, 8.332, 19.374], [3.753, 10.084, 19.466], [5.112, 4.851, 21.652], [2.388, 1.35, 21.453], [9.163, 8.113, 17.781], [0.978, 6.603, 21.941], [2.347, 10.106, 23.413], [3.64, 4.85, 23.041], [7.598, 3.105, 23.423], [7.64, 4.848, 21.46], [1.504, 4.867, 17.641], [2.759, 4.868, 19.316], [10.474, 6.553, 18.185], [7.64, 1.357, 21.46], [1.307, 3.105, 19.721], [7.639, 8.352, 21.459], [4.788, 10.101, 23.464], [3.641, 1.35, 23.038], [5.584, 3.236, 15.957], [6.227, 6.601, 21.942], [4.042, 1.383, 17.697], [3.642, 8.35, 23.042], [7.597, 10.105, 23.413], [6.391, 10.068, 19.751], [2.39, 4.854, 21.454], [1.295, 10.14, 19.843], [8.892, 8.351, 23.043], [10.041, 3.101, 23.464], [10.361, 1.351, 21.649], [5.917, 3.834, 12.777], [1.238, 8.246, 17.875], [4.788, 3.099, 23.467], [6.702, 3.168, 19.587], [9.548, 4.598, 18.459], [2.621, 1.304, 19.313], [7.598, 6.603, 23.415], [3.829, 3.072, 19.569], [6.421, 6.646, 19.79], [2.39, 8.352, 21.458], [0.977, 10.102, 21.939], [8.893, 1.352, 23.043], [2.578, 0.604, 15.149], [5.509, 1.782, 12.029], [8.001, 7.244, 16.18], [5.061, 1.265, 13.908], [10.01, 6.267, 16.137], [1.385, 1.271, 17.664], [5.844, 6.731, 15.673], [1.408, 3.169, 13.689], [10.429, 10.041, 18.12], [3.276, 4.584, 12.399], [7.986, 1.134, 14.571], [4.956, 5.057, 14.676], [9.37, 1.899, 18.685], [1.111, 4.99, 15.481], [3.056, 5.32, 15.139], [8.172, 8.897, 14.752], [5.579, 8.791, 13.824], [9.918, 2.217, 14.054], [6.581, 1.309, 17.666]]}, "run_times": ["melt and quench of 2 cells with the learned potential PET-MAD, 64 runs (163 atoms): 1,997 to 6,034 s each on 4 vCPUs (AMD EPYC, Intel Xeon).", "r²SCAN relaxation, 128 runs (163 atoms): 150 to 2,032 s each on 16 vCPUs (AMD EPYC, Intel Xeon).", "HSE06 single point, 4 runs (163 atoms): 460 to 1,134 s each on 16 vCPUs (AMD EPYC, Intel Xeon)."]}